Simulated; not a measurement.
{"formula": "Ga3AlSe4", "space_group": "P6_3mc", "property": "spin–orbit splittings at the band edges", "method": {"name": "r²SCAN with spin–orbit coupling", "program": "dft", "known_error": "In our tests on 11 semiconductors with no atom heavier than tellurium, r²SCAN's split-off energies were typically 5% under the measured ones (in Carrier and Wei, arXiv:cond-mat/0403409), while its gaps are usually too narrow, and its spin splittings have had only one test against measurement (Sakano et al., arXiv:1205.3005)."}, "notes": ["The bands, and so the gap, were made self-consistent with spin–orbit coupling, with no atom moved.", "The remaining notes are on the crystal's structure and ground state.", "The gap in r²SCAN+rVV10 is typically 20 to 30% too narrow, by our tests."], "structure": {"cell": {"a": 3.752, "c": 32.324}, "sites": [["Ga", "2a", 0, 0, 0], ["Ga", "2a", 0, 0, 0.0752], ["Ga", "2b", "1/3", "2/3", 0.2487], ["Al", "2b", "1/3", "2/3", 0.3257], ["Se", "2a", 0, 0, 0.2125], ["Se", "2a", 0, 0, 0.3607], ["Se", "2b", "1/3", "2/3", 0.464], ["Se", "2b", "1/3", "2/3", 0.6109]], "relaxed_in": "r²SCAN+rVV10", "starting_structure": "a calculated one, made by putting other elements into a structure from the Materials Project or the Crystallography Open Database and relaxing it with the learned potential PET-OMat"}, "values": {"r²SCAN_gap_without_the_coupling_eV": 1.49, "r²SCAN_gap_with_the_coupling_eV": 1.47, "valence_top_at": "Γ", "conduction_bottom_at": "M", "valence_spin_splitting_meV": 0, "valence_spin_splitting_coefficient_α_eV_Å": "under 0.05", "conduction_spin_splitting_meV": 0, "conduction_spin_splitting_coefficient_α_eV_Å": 0.07}, "ground_state": {"method": "r²SCAN+rVV10", "program": "dft", "energy_above_hull_meV_per_atom": 17, "magnetic_order": "none"}, "notes_on_the_results": {"notes": ["Without the coupling, neither edge is a threefold level that lies clear of the other bands, so no split-off energy is given.", "Spins at the valence edge: the band's two branches lie within 1 meV of each other. Near Γ they have no splitting that is linear in k, or one with a coefficient under 0.05 eV Å. The fit gives about 0.031, which is too small to be resolved here.", "Spins at the conduction edge: the band's two branches lie within 1 meV of each other. Near M they part by 2αk, with a linear coefficient α of 0.07 eV Å along [0 1 0] and next to nothing across it. The spins keep mostly to one axis, along [2 1 0]. Their component along it makes up 98% of their squared length, with each direction of k weighted by its splitting squared. The points that are equivalent to it, or nearly, have other axes, and over them all the share is 50%. Rashba's pattern makes up 36% of the spins' squared length, with the same weights."]}, "run_times": {"this_property": ["r²SCAN single point, 2 runs (16 atoms): 15 s (36 k-points) and 39 s (200 k-points) on 4 vCPUs (AMD EPYC).", "r²SCAN single point with band energies (16 atoms, 36 k-points, bands at 42 k-points): 18 s on 16 vCPUs (AMD EPYC).", "r²SCAN single point with band energies, 2 runs (16 atoms, 36 k-points): 24 s (bands at 10 k-points) and 28 s (bands at 18 k-points) on 4 vCPUs (AMD EPYC).", "r²SCAN+SOC single point with band energies (16 atoms, 36 k-points, with a search for the band edges over many further k-points): 66 s on 16 vCPUs (AMD EPYC).", "Together these used 29 vCPU-minutes."]}}